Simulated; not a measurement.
{"formula": "Er3CuSiS7", "space_group": "P6_3", "property": "band gap", "method": {"name": "HSE06, without phonons or spin–orbit coupling", "program": "our DFT code", "known_error": "In our tests on 80 compounds of Cu or Ag, HSE06 missed the measured gap by 0.35 eV on average, and was usually too narrow."}, "notes": ["HSE06's band edges were sought on its k-mesh, at points where the ground state's bands lie at or near their edges, and where its own levels pointed to a narrower gap. So a place that symmetry doesn't fix is usually taken from those bands, and is only rough.", "Real 4f levels can lie within the gap, and absorb light below it.", "Coordinates of k are in the reciprocal axes of the conventional cell.", "The remaining notes are on the crystal's structure and ground state.", "Er is calculated as trivalent, with its 4f electrons held in the core, so their moment and levels are left out. Its PAW file is pslibrary's, regenerated with an added f projector that was set by agreement with VASP."], "values": {"band_gap_eV": 2.85, "gap_type": "indirect", "valence_top_at": "near k = (0, 0, 0.25)", "conduction_bottom_at": "K", "least_direct_gap_eV": 3.09, "least_direct_gap_at": "near k = (0.33, 0.27, 0)"}, "structure": {"cell": {"a": 9.769, "c": 5.693}, "sites": [["Er", "6c", 0.1323, 0.358, 0], ["Cu", "2a", 0, 0, 0.4436], ["Si", "2b", "1/3", "2/3", 0.5891], ["S", "2b", "1/3", "2/3", 0.2196], ["S", "6c", 0.0982, 0.259, 0.4634], ["S", "6c", 0.1048, 0.581, 0.7393]], "relaxed_in": "r²SCAN", "starting_structure": "a calculated one from the Materials Project"}, "ground_state": {"method": "r²SCAN", "program": "our DFT code", "energy_above_hull_meV_per_atom": 0, "band_gap_eV": 2.18, "magnetic_order_without_4f_moments": "none"}, "run_times": {"this_property": ["Our DFT code, HSE06 single point with band energies (24 atoms, 36 k-points, bands at 6 k-points): 8.2 min on 16 vCPUs (AMD EPYC)."]}}